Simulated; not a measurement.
{"formula": "Nb7Mn6", "space_group": "R-3m", "property": "relaxed structure and formation energy", "method": {"name": "r²SCAN", "program": "dft", "known_error": "On magnetic metals in our tests, it missed measured formation enthalpies by 0.08 eV per atom and volumes by 2% on average. Its competing phases and elements may have used any of our builds. Put on one zero, their energies agreed within 0.13 meV per atom in nine of ten, but about one magnetic run in fifty ended in another state."}, "notes": ["A learned potential took the relaxation's first steps, and DFT finished it. No distortion of lower symmetry was looked for, except any that an order of spins or orbitals brings, so the crystal may be unstable against one.", "In our tests the cohesive energies of 22 transition metals missed by 0.4 eV per atom on average, and a compound carries its elements' errors in proportion.", "The states at the Fermi level are averaged over about 0.1 eV.", "A label such as Nb1 counts that element's sites, in the structure's order.", "The formation energy is relative to bcc Nb and antiferromagnetic δ-Mn (lower in r²SCAN than its usual form).", "Our list of phases has no other structure of this formula, so none was compared.", "r²SCAN can give a metal moments that are too large, or that the real one lacks, and can choose the wrong order."], "caution": "Some of these results are doubtful; see the notes after them.", "structure": {"cell": {"a": 5.076, "c": 27.417}, "sites": [["Nb", "3a", 0, 0, 0], ["Nb", "6c", 0, 0, 0.1632], ["Nb", "6c", 0, 0, 0.3528], ["Nb", "6c", 0, 0, 0.4542], ["Mn", "18h", 0.162, 0.838, 0.7437]], "relaxed_in": "r²SCAN", "before_relaxation": {"source": "a guess, made by putting other elements into another crystal's structure, and relaxing or resizing it with learned potentials", "space_group": "R-3m", "cell": {"a": 5.069, "c": 27.494}, "sites": [["Nb", "3a", 0, 0, 0], ["Nb", "6c", 0, 0, 0.1665], ["Nb", "6c", 0, 0, 0.3503], ["Nb", "6c", 0, 0, 0.4532], ["Mn", "18h", 0.1628, 0.8372, 0.7438]]}}, "values": {"formation_energy_eV_per_atom": -0.011, "energy_above_hull_meV_per_atom": 27, "cohesive_energy_eV_per_atom": 4.97, "band_gap_eV": 0.0, "states_at_fermi_level_per_eV_per_atom": 0.95, "unenhanced_sommerfeld_coefficient_mJ_per_K2_per_mol_of_atoms": 2.25, "density_g_per_cm3": 7.98, "volume_Å3_per_atom": 15.68, "magnetic_order": "antiferromagnetic", "kind_of_order_is_decided_in_this_method": true, "net_moment_μB_per_formula_unit": 0.0, "dimensions_of_bonding": 3, "is_polar": false, "nearest_neighbours_Å": {"Mn–Mn": 2.47, "Nb–Nb": 2.51, "Nb–Mn": 2.6}, "neighbours": {"Nb1": "6 Mn at 2.60 Å and 6 Nb at 2.98 Å [icosahedron]", "Nb2": "6 Mn (3 at 2.80 and 3 at 2.92 Å) and 9 Nb (3 at 2.94, 3 at 3.15 and 3 at 3.23 Å)", "Nb3": "7 Nb (1 at 2.78, 3 at 2.98 and 3 at 3.12 Å) and 9 Mn (6 at 2.99 and 3 at 3.01 Å)", "Nb4": "8 Nb (2 at 2.51 to 2.78 and 6 at 3.15 to 3.23 Å) and 6 Mn at 2.81 Å", "Mn": "4 Mn (2 at 2.47 and 2 at 2.61 Å) and 8 Nb at 2.60 to 3.01 Å [icosahedron]"}, "lowest_mixture_of_other_formulas": [{"formula": "NbMn2", "space_group": "P6_3/mmc", "share_of_atoms": 0.692, "formation_energy_eV_per_atom": -0.055, "structure_is_from": "the Materials Project"}, {"formula": "Nb", "share_of_atoms": 0.308}], "energy_above_that_mixture_meV_per_atom": 27}, "notes_on_the_results": {"notes": ["The hull is built from a list of measured and predicted phases of these elements, in the same method. Most of those were relaxed by a learned potential and then loosely by DFT, which in a few left the potential's cell as it was. Where a further search of such a phase's structure and magnetic order ended lower and lowers the hull, that result counts.", "The relaxed crystal is itself among the listed phases, one built by analogy with a form of Nb₇Ni₆.", "In its magnetic order, a distortion strains the crystal by up to 1.1% and shifts atoms by up to 0.04 Å, which is averaged out in the structure that is given."]}, "run_times": {"relaxation_and_ground_state": ["The learned potential PET-OMat, first guess at the structure, which DFT may not use (13 atoms): 10 s on 4 vCPUs (AMD EPYC).", "r²SCAN single point, 4 runs (13 atoms, spin-polarised): from 60 s (50 k-points) to 93 s (196 k-points, light settings) on 4 vCPUs (Intel Xeon), summing to 5.0 min.", "r²SCAN relaxation, 6 runs (spin-polarised): from 20 s (13 atoms, 242 k-points, 7 steps) to 1.9 min (26 atoms, 120 k-points, 7 steps) on 16 vCPUs (Intel Xeon), summing to 7.5 min.", "r²SCAN single point, 5 runs (13 atoms, light settings): from 20 s (196 k-points) to 76 s (196 k-points, spin-polarised) on 4 vCPUs (Intel Xeon), summing to 4.0 min.", "r²SCAN single point, 18 runs (spin-polarised): from 12 s (13 atoms, 196 k-points, light settings) to 1.9 min (26 atoms, 256 k-points) on 16 vCPUs (Intel Xeon), summing to 13 min.", "r²SCAN single point with band energies (26 atoms, 256 k-points, bands at 182 k-points, spin-polarised): 3.8 min on 16 vCPUs (Intel Xeon).", "Together these used 7.0 vCPU-hours."]}}